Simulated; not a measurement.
{"formula": "LaNi2B2C", "space_group": "I4/mmm", "property": "pair of antisites", "of": {"defect": "B and Ni on each other's sites", "charge": 0}, "method": {"name": "r²SCAN supercell, relaxed in a fixed cell", "program": "dft", "known_error": "It wasn't checked against measurement; in our tests larger cells changed it by up to 0.52 eV, and may change it by more where the two atoms aren't neighbours or leave their sites."}, "notes": ["Two nearby atoms of unlike elements, from among B, La and Ni, were exchanged in a supercell of 54 atoms that repeats every 9.4 Å, and all atoms were relaxed in the fixed cell."], "structure": {"cell": {"a": 3.779, "c": 9.775}, "sites": [["La", "2a", 0, 0, 0], ["Ni", "4d", 0, 0.5, 0.25], ["B", "4e", 0, 0, 0.3475], ["C", "2b", 0, 0, 0.5]], "relaxed_in": "r²SCAN", "starting_structure": "a calculated one from the Materials Project"}, "values": {"energy_to_exchange_two_nearby_atoms_eV": 2.31}, "ground_state": {"method": "r²SCAN", "program": "dft", "energy_above_hull_meV_per_atom": 3, "magnetic_order": "none"}, "notes_on_the_results": {"notes": ["The cheapest pair that stays exchanged is B–Ni (2.12 Å), whose exchange takes 2.31 eV.", "The mean distance to the atoms that were nearest to each site goes from 1.49 to 1.84 Å with Ni on B's site (1 C) and from 2.12 to 1.92 Å with B on Ni's site (1 Ni and 3 B, which end at 1.76 to 2.03 Å). The distances that shorten by 0.4 Å or more, to under 3.6 Å, are 2 B–Ni from 3.28 to 2.60 Å, 2 B–Ni from 3.78 to 3.31 Å and 1 B–B from 3.78 to 3.29 Å.", "A learned potential (PET-OMat) gave DFT its first guesses, and found no other low minimum by pushing the atoms around this pair, leaving aside any in which it goes back. Also relaxed: La–Ni (4.88 Å) from a pushed guess, 4.43 eV higher; La–Ni (4.88 Å) from its first guess, 4.91 eV higher. Part of that comparison is only on the relaxation's coarser k-points. B–La (3.40 Å), La–Ni (3.09 Å) and B–La (3.06 Å) don't count, since on relaxing one of the two atoms goes back to its own site. But the exchange of B–La (3.40 Å) then leaves another defect, with an atom of C 1.6 Å from the nearest C site. That takes only about 1.5 eV, on the relaxation's k-points and with no further check, so the crystal may disorder more easily than its swap suggests. A further pair was relaxed only with that potential, which puts B–La (5.08 Å) higher, though it can misrank them."]}, "run_times": {"this_property": ["The learned potential PET-OMat, relaxations of a supercell with an antisite pair, 2 runs (54 atoms): 34 s (2 defect positions) and 55 s (4 defect positions) on 16 vCPUs (AMD EPYC).", "r²SCAN relaxation in a fixed cell, 8 runs (54 atoms, 3×3×3 k-mesh): from 30 s (4 steps) to 1.7 min (21 steps) on 16 vCPUs (AMD EPYC), summing to 8.6 min.", "r²SCAN single point, 14 runs (54 atoms): from 26 s (3×3×3 k-mesh, spin-polarised) to 3.2 min (6×6×6 k-mesh) on 16 vCPUs (AMD EPYC), summing to 15 min.", "r²SCAN single point, 2 runs (6 atoms): 6 s (243 k-points) and 11 s (1,944 k-points) on 4 vCPUs (AMD EPYC).", "Together these used 6.7 vCPU-hours.", "Its runs, timed or not, include those on the perfect crystal."]}}